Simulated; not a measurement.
{"material": "amorphous Ba₃₇Zr₃₂La₃₁ oxide", "family": "optical oxide films and glasses", "design": {"base": "La", "second": "Zr", "second_percent": 32, "third": "Ba", "third_percent": 37, "fourth": null, "fourth_percent": 0}, "nominal_atomic_percent": {"Ba": 14.95, "La": 12.53, "O": 59.6, "Zr": 12.93}, "method": "One cell of this glass, which learned potentials quenched from the melt and DFT then relaxed. One cell's values scatter about the glass's. Springs kept the hot anions from pairing. So fast a quench leaves more disorder than a real glass has, and the composition may really crystallise or unmix. VASP then calculated the cells in r²SCAN+rVV10 at one k-point, without spin. A learned potential proposes how the ions follow a strain or a field, and directions in which it slides are pinned. That can leave one cell's modulus a fifth too high. The moduli are Voigt's averages, an upper bound. Neighbours are counted within 1.32 times the cation's usual distance to its three nearest anions, and their means are over the cations. The mean bond length averages each kind of bond's median. The formation energy is from the elements' crystals and molecules, with no correction. The electrons' responses are plain r²SCAN's. The spectrum is of independent electrons on a finer mesh, with the empty bands raised by HSE06's shift. Tauc's line is fitted where α is 30,000 to 200,000 per cm, and no gap is given where it ends well below the cells' lowest transitions. The index is at 633 nm, from ε∞ in a finite field, with that spectrum's dispersion.", "check_against_measurements": {"summary": "Against measurements on dense films and bulk glasses of oxides and oxynitrides, this method's mean error, and its root-mean-square error in a change, were: density 1% low and 5% (45 cases); Young's modulus 18% low and 21% (29 cases); index 1% high and 3% (34 cases); dielectric constant κ 3% low and 37% (76 cases); Tauc gap 13% low and 23% (31 cases, and 1 with no value). Over amorphous materials of all sorts, they were 1% high and 2% for 50 bond lengths, and 1% high and 13% for 53 coordination numbers. No formation energy or thermal conductivity was compared.", "properties": {"density": {"bar": "met", "least_change_taken_as_resolved": "12%"}, "Young's modulus": {"bar": "missed, with an error in a change of 21% (23% among films), against a bar of 11% and 64% for predicting no change", "least_change_taken_as_resolved": "26%"}, "refractive index": {"bar": "missed, with an error in a change of 4.1% among films, against a bar of 3.5% and 19% for predicting no change", "least_change_taken_as_resolved": "7%"}, "dielectric constant κ": {"bar": "missed, with an error in a change of 37% (45% among films), against a bar of 15% and 90% for predicting no change", "least_change_taken_as_resolved": "57%"}, "Tauc gap": {"bar": "missed, with an error in a change of 23%, against a bar of 9% and 39% for predicting no change", "least_change_taken_as_resolved": "26%"}, "mean bond length": {"bar": "missed, with an error in a change of 2.7% among films, against a bar of 2% and 22% for predicting no change", "least_change_taken_as_resolved": "4%"}, "mean coordination number": {"bar": "missed, with an error in a change of 13% (15% among films), against a bar of 10% and 69% for predicting no change", "least_change_taken_as_resolved": "17%"}}}, "known_limit": "In the comparison with measurements, five of nine films with much La or Zr had a calculated κ of 1.6 to 1.8 times the measured one, though two of LaLuO₃ had a third too little. So a rise in κ that comes from adding either may not be real.", "atoms_in_the_cell": {"Ba": 15, "La": 12, "O": 59, "Zr": 13}, "density_g_per_cm3": 5.657, "youngs_modulus_gpa": 77.898, "mean_coordination": 6.3, "mean_bond_length_angstrom": 2.462, "formation_energy_ev_per_atom": -3.488, "static_dielectric_constant": 19.175, "refractive_index": 2.006, "tauc_gap_ev": 5.011, "bulk_modulus_gpa": 79.059, "shear_modulus_gpa": 29.158, "electronic_dielectric_constant": 3.897, "hse06_gap_between_levels_at_gamma_ev": 4.795, "failures": [], "structure_from_the_learned_potential": {"cubic_cell_side_angstrom": 11.979, "positions_angstrom": {"Ba": [[10.943, 9.738, 7.877], [9.524, 3.746, 7.81], [3.566, 6.118, 9.38], [9.78, 10.043, 3.988], [3.382, 6.547, 1.179], [9.37, 6.515, 4.997], [1.406, 9.035, 11.159], [9.576, 9.693, 11.905], [2.062, 9.825, 3.959], [6.137, 8.835, 11.189], [0.124, 1.201, 5.434], [1.553, 3.886, 3.208], [6.184, 3.769, 2.885], [4.505, 11.932, 11.221], [8.231, 1.712, 11.689]], "La": [[8.688, 6.855, 9.515], [0.806, 6.608, 5.806], [3.486, 9.14, 7.749], [11.831, 0.565, 10.144], [5.112, 11.546, 5.873], [0.333, 0.422, 1.711], [3.85, 3.094, 5.83], [7.773, 1.418, 5.474], [7.107, 8.672, 6.787], [11.595, 4.219, 11.714], [2.887, 2.897, 11.902], [8.84, 5.929, 1.269]], "O": [[2.935, 11.012, 6.517], [7.115, 4.326, 0.448], [11.556, 2.292, 3.052], [1.916, 2.409, 6.971], [9.866, 8.069, 2.327], [7.507, 3.18, 9.57], [4.297, 4.788, 11.444], [7.974, 6.215, 7.178], [2.845, 5.35, 5.075], [8.697, 10.435, 6.834], [6.899, 11.402, 10.589], [5.784, 0.972, 1.473], [3.866, 3.007, 2.147], [11.769, 8.306, 4.455], [2.12, 1.809, 9.623], [0.009, 11.325, 3.717], [5.52, 5.137, 5.318], [5.124, 9.137, 5.472], [0.465, 2.023, 11.932], [8.065, 1.793, 3.091], [9.713, 2.507, 5.279], [1.69, 4.566, 0.824], [11.097, 6.106, 0.976], [5.751, 10.161, 7.949], [1.595, 7.654, 8.496], [8.689, 4.75, 3.375], [1.302, 4.919, 9.873], [7.517, 8.305, 4.415], [0.501, 11.968, 7.891], [8.069, 9.048, 9.148], [8.943, 11.667, 1.482], [2.671, 7.994, 5.748], [4.382, 1.255, 7.484], [10.828, 7.141, 7.34], [7.188, 11.184, 4.258], [1.378, 8.17, 1.798], [2.752, 0.523, 1.296], [11.125, 8.08, 10.0], [11.338, 2.65, 9.182], [6.558, 9.895, 1.741], [0.24, 4.829, 7.385], [11.859, 10.989, 11.879], [10.394, 5.329, 9.83], [4.537, 11.041, 3.51], [5.219, 2.324, 10.44], [6.394, 5.839, 9.47], [6.986, 3.287, 6.855], [5.008, 6.991, 7.154], [9.737, 3.457, 1.1], [11.811, 5.714, 3.826], [7.111, 0.724, 7.707], [9.617, 11.632, 9.614], [4.766, 3.971, 8.072], [3.782, 8.025, 11.102], [2.819, 10.892, 9.363], [5.419, 1.731, 4.579], [8.11, 7.366, 11.656], [2.622, 1.557, 4.252], [4.739, 7.52, 3.287]], "Zr": [[5.929, 9.184, 3.561], [5.972, 2.247, 8.468], [2.467, 0.423, 8.053], [11.716, 7.306, 2.54], [6.221, 5.231, 7.255], [9.69, 3.004, 3.098], [7.825, 11.094, 8.83], [11.895, 6.503, 8.952], [6.105, 4.289, 10.777], [3.969, 1.044, 2.835], [7.173, 11.808, 2.324], [4.255, 6.83, 5.183], [1.058, 3.385, 8.557]]}}, "structure_relaxed_by_dft": {"cubic_cell_side_angstrom": 11.98, "positions_angstrom": {"Ba": [[10.941, 9.729, 7.877], [9.534, 3.749, 7.804], [3.566, 6.128, 9.391], [9.772, 10.039, 3.982], [3.373, 6.538, 1.178], [9.364, 6.513, 5.001], [1.393, 9.029, 11.156], [9.562, 9.701, 11.877], [2.071, 9.831, 3.974], [6.141, 8.832, 11.204], [0.128, 1.187, 5.427], [1.538, 3.863, 3.21], [6.189, 3.791, 2.887], [4.5, 11.911, 11.219], [8.208, 1.72, 11.683]], "La": [[8.69, 6.856, 9.522], [0.807, 6.616, 5.806], [3.482, 9.128, 7.761], [11.818, 0.564, 10.126], [5.112, 11.543, 5.875], [0.347, 0.407, 1.708], [3.852, 3.084, 5.806], [7.783, 1.418, 5.482], [7.103, 8.664, 6.787], [11.603, 4.211, 11.72], [2.896, 2.887, 11.907], [8.868, 5.933, 1.266]], "O": [[2.933, 11.011, 6.52], [7.101, 4.354, 0.458], [11.55, 2.263, 3.051], [1.917, 2.397, 6.967], [9.854, 8.033, 2.358], [7.515, 3.209, 9.56], [4.288, 4.781, 11.431], [7.958, 6.233, 7.19], [2.848, 5.355, 5.042], [8.685, 10.437, 6.845], [6.906, 11.4, 10.595], [5.787, 0.977, 1.472], [3.871, 3.014, 2.175], [11.773, 8.303, 4.469], [2.127, 1.812, 9.622], [0.006, 11.308, 3.721], [5.53, 5.153, 5.315], [5.12, 9.124, 5.466], [0.457, 2.005, 11.933], [8.067, 1.795, 3.089], [9.715, 2.523, 5.272], [1.699, 4.55, 0.821], [11.132, 6.124, 0.962], [5.757, 10.165, 7.954], [1.584, 7.659, 8.497], [8.692, 4.758, 3.375], [1.298, 4.934, 9.877], [7.524, 8.315, 4.425], [0.497, 11.961, 7.879], [8.078, 9.051, 9.16], [8.958, 11.666, 1.486], [2.669, 7.994, 5.757], [4.385, 1.256, 7.476], [10.818, 7.13, 7.348], [7.195, 11.189, 4.262], [1.389, 8.176, 1.818], [2.765, 0.527, 1.297], [11.11, 8.078, 9.994], [11.35, 2.667, 9.18], [6.576, 9.903, 1.74], [0.25, 4.838, 7.391], [11.851, 10.988, 11.872], [10.39, 5.333, 9.844], [4.553, 11.038, 3.496], [5.248, 2.314, 10.45], [6.37, 5.851, 9.466], [6.962, 3.287, 6.851], [4.996, 6.991, 7.159], [9.738, 3.468, 1.097], [11.821, 5.7, 3.824], [7.104, 0.732, 7.712], [9.619, 11.63, 9.613], [4.741, 3.976, 8.073], [3.771, 8.046, 11.092], [2.813, 10.902, 9.365], [5.419, 1.728, 4.564], [8.092, 7.357, 11.665], [2.623, 1.529, 4.251], [4.753, 7.516, 3.274]], "Zr": [[5.939, 9.193, 3.558], [5.962, 2.259, 8.468], [2.467, 0.423, 8.042], [11.722, 7.303, 2.553], [6.21, 5.239, 7.258], [9.688, 3.004, 3.101], [7.821, 11.093, 8.824], [11.892, 6.499, 8.953], [6.108, 4.295, 10.776], [3.991, 1.047, 2.838], [7.186, 11.821, 2.33], [4.256, 6.835, 5.176], [1.079, 3.39, 8.559]]}}, "run_times": ["melt and quench on the learned potential PET-MAD-S 1.6, 6 runs (99 to 104 atoms): 5,095 to 9,331 s each on 4 vCPUs (AMD EPYC, Intel Xeon).", "r²SCAN+rVV10 relaxation in VASP, 6 runs (99 to 104 atoms): 839 to 8,666 s each on 16 vCPUs (AMD EPYC, Intel Xeon).", "r²SCAN response to a field in VASP, 4 runs (99 to 104 atoms): 3,182 to 5,415 s each on 16 vCPUs (AMD EPYC).", "r²SCAN+rVV10 force constants in VASP, 4 runs (99 to 104 atoms): 870 to 1,651 s each on 16 vCPUs (AMD EPYC, Intel Xeon).", "r²SCAN+rVV10 elastic constants in VASP, 6 runs (99 to 104 atoms): 1,480 to 3,115 s each on 16 vCPUs (AMD EPYC, Intel Xeon).", "HSE06 levels in VASP, 4 runs (99 to 104 atoms): 374 to 704 s each on 16 vCPUs (AMD EPYC, Intel Xeon).", "r²SCAN optical spectrum in VASP, 4 runs (99 to 104 atoms): 1,336 to 2,542 s each on 16 vCPUs (AMD EPYC, Intel Xeon)."]}